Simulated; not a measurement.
{"property": "core-level binding energies and their shifts (XPS)", "surface": "bare wurtzite ZnO(10-10)", "species": "What this step leaves on the surface.", "step": "Dissociative adsorption, on bare wurtzite ZnO(10-10): SiMe₃(NMe₂) dissociates at its bond to NMe₂", "equation": "SiMe₃(NMe₂) → SiMe₃* + NMe₂*", "notation": "A star marks what is bound to the surface. Me is methyl and NMe₂ is dimethylamido.", "molecules": ["SiMe₃(NMe₂), (dimethylamino)trimethylsilane (DMATMS)"], "structure_from": "r²SCAN+rVV10 in our DFT code relaxed it, after a search with a learned potential. In that functional the step's energy is -1.72 eV, where a negative one is downhill. That doesn't show that the step occurs, and the product may have lower forms.", "series": ["Core levels after a step on several surfaces: SiMe₃(NMe₂) dissociates at its bond to NMe₂, changing the surface", "Core levels after a step on bare wurtzite ZnO(10-10): a precursor of Si dissociates at its bond to NMe₂, changing the rest of the precursor"], "slab": "The slab was cut from the bulk crystal, with 4 bilayers, of which the lowest 2 are held. Its back is bare and relaxed. Here its cell has 64 Zn, 64 O, Si, 5 C, 15 H and N in all, on 1.34 nm², which makes 0.75 of the added species per nm².", "definition": "A binding energy is the energy that takes one electron out of that atom's core shell, with the other electrons relaxed and the nuclei held, as in the main line of an X-ray photoelectron spectrum (XPS). It counts from the clean face's vacuum level, with the substrate's own lines held where they are on the clean face, as spectra are aligned in practice. A measured spectrum counts from the sample's Fermi level, and so lies several eV lower, so it's the distances between the lines here, the substrate's included, that compare with one. A shift is this line less the other, so that a positive one is a higher binding energy. Its initial-state part is the change in the depth of the shell's Kohn–Sham level without a hole, and its final-state part is the rest, which is negative where the hole is better screened. Satellites, multiplets and vibrations are left out.", "method": "Plane-wave PAW DFT in VASP 6.6.1, in r²SCAN, HSE06 and PBEsol, all on that one structure, with a cutoff of 450 eV, real-space projectors, Gaussian smearing of 0.05 eV, the Γ point, and the Coulomb kernel cut off across the vacuum. The PAW files are Zn, O, Si_GW, C, H and N_GW. Each energy is the difference of two self-consistent total energies, with and without the hole (ΔSCF). The hole is spherical and has no spin, and the rest of the core is frozen. The runs have no spin. The electron leaves the slab. Our own classical correction turns the thin slab, with a hole in every cell, into a thick solid with one hole. It treats the hole as a charge in a layered dielectric (after Komsa and Pasquarello, Phys. Rev. Lett. 110, 095505, 2013), whose permittivity is the slab's own answer to a field in r²SCAN. With a hole the bands' fillings are held, with few or no empty bands, so VASP's warnings of too few bands and of their order are expected. The energy is minimised until a step gains under 3 meV, or for at most 16 steps (twice, if those still gain over 30), in PBEsol from the ground state's orbitals, and then in each other functional from the last one's. That aims at the state which grows out of the ground state, though where the hole pulls an empty level down, electrons can drift into it. Charges are Bader's, from critic2, and count the hole's own. They're only a rough guide to a shift, since a hole makes its atom's basin swell, and the border between two atoms of one element moves easily. So a species' gain of Bader electrons overstates what the hole draws from the slab, most of all where its atom is bonded to the surface. A bond here is a distance within about 0.4 Å of the sum of two covalent radii. For H that is 0.3 Å, so a line's fragment may be named without an H that bridges to the surface.", "scale": "The calculation gives only differences, so each functional is made to match one measured line of each element, which no shift depends on: Si 2p3/2 at 107.1 eV in SiH4 gas (our estimate from the 107.3 eV that Ozaki et al., 2016 give for Si 2p, which we take for the doublet's centre); N 1s at 405.52 eV in NH3 gas (as given by Jana and Herbert, 2023); C 1s at 290.84 eV in CH4 gas (as given by Wang and Chong, 2025); Zn 2p3/2 at 1021.8 eV from the Fermi level in zinc (as given by the X-Ray Data Booklet), with HSE06 made to match r²SCAN on ZnMe2 gas instead; O 1s at 539.9 eV in H2O gas (as given by Ozaki et al., 2016). ", "known_errors": "Our lab check was on OH, water and small molecules on oxides, half of them on TiO₂. r²SCAN missed 14 measured shifts between two lines of one element in one sample by 0.30 eV on average, or 11% of their mean size (HSE06 by 0.31 eV and PBEsol by 0.29 eV), and by 1.1 at most, and had the right sign in 14 of the 14 of 0.2 eV or more. It missed 4 distances between lines of unlike elements by 0.34 eV on average, or 0.16% (HSE06 by 0.26 eV and PBEsol by 0.53 eV), and by 0.5 at most. That met our own marks. It had no case like this one, with such a species on this sort of substrate, so these values' errors may be larger. The scale of Zn is set in a metallic crystal, and carries over to other materials less well. On such scales r²SCAN's binding energies of gases were off from measurements by -0.1 to +0.1 eV for Sn, -1.2 to -0.3 eV for Ti, -1.1 to -0.3 eV for Cr, +0.3 to +0.4 eV for Fe and +0.2 to +0.9 eV for Co (at most 0.3%), and no other element was tested. A distance between such a line and another element's has that error too, and shifts between like compounds should be surer. On the molecules by which we chose the PAW files, r²SCAN's shifts differed on average from those of all-electron PySCF, whose whole core relaxes, by 0.18 eV for Si (7%; 6 molecules; 0.11 eV in the final-state part alone), 0.04 eV for N (1%; 8 molecules; 0.02 eV in the final-state part alone), 0.05 eV for C (1%; 10 molecules; 0.03 eV in the final-state part alone), 0.14 eV for Zn (6%; 3 molecules; 0.29 eV in the final-state part alone) and 0.03 eV for O (2%; 8 molecules; 0.05 eV in the final-state part alone). In tests on a few insulators and semiconductors, a line moved by 0.03 eV on average and 0.16 at most with the holes twice as far apart, at the same coverage (21 holes, in PBEsol); by 0.03 eV on average and 0.10 at most with a thicker slab (9 holes, in PBEsol); by 0.01 eV on average and 0.08 at most with a finer k-mesh (15 holes, in PBEsol); by 0.03 eV on average and 0.13 at most with a cutoff of 600 eV and exact projectors (9 holes, in r²SCAN). Between our thin slabs of one compound, the distance of the substrate's own lines from each other varies by up to about 0.4 eV (0.7 in SrTiO₃). No shift of a surface species from a free molecule was checked against measurements, and such a one also has the error of the face's vacuum level. The lines are for this coverage, and include the field of the species in the other cells. In three PBEsol tests outside metals, a quarter of the coverage moved a line by 0.14 to 0.37 eV, or 14 to 27% of the species' change to the vacuum level. A line also depends on its structure: bonds 0.02 Å shorter moved one molecule's Hf 4f by 0.22 eV.", "substrate": {"about": "Its own lines are of a hole on one atom near the clean slab's middle, which is only 5 Å under its outermost atoms, moved by their initial-state shifts to the mean of that element's atoms there.", "binding_energy_eV": {"Zn 2p3/2": {"r²SCAN": 1026.1, "HSE06": 1026.16, "PBEsol": 1026.03}, "O 1s": {"r²SCAN": 535.47, "HSE06": 535.37, "PBEsol": 535.62}}, "electronic_permittivity_in_the_slab's_middle_in_r²SCAN": 4.6, "change_of_the_vacuum_level_from_the_clean_face's_in_r²SCAN_eV": -0.65}, "lines": [{"line": "Si 2p3/2", "atom": "Si1", "which_is": "Si in C3H9Si, bonded to 3 C, and to O of the surface", "atoms_like_it_with_itself": 1, "bond_lengths_ang": {"C": [1.87, 1.88, 1.89], "surface O": [1.69]}, "height_over_the_clean_face's_outermost_heavy_atom_ang": 1.8, "binding_energy_eV": {"r²SCAN": 106.34, "HSE06": 106.39, "PBEsol": 106.23}, "shifts": [{"from": "free SiMe3(NMe2)'s Si bonded to N and 3 C", "eV": {"r²SCAN": 0.48, "HSE06": 0.51, "PBEsol": 0.37}, "initial-state_part_in_r²SCAN_eV": 1.61, "final-state_part_in_r²SCAN_eV": -1.13}], "in_r²SCAN": {"bader_charge_without_and_with_the_hole_e": [2.87, 2.1], "species'_gain_of_bader_electrons_with_the_hole": 0.28, "correction_for_the_hole's_images_already_included_eV": 2.71}}, {"line": "N 1s", "atom": "N2", "which_is": "N in C2H6N, bonded to 2 C, and to 2 Zn of the surface", "atoms_like_it_with_itself": 1, "bond_lengths_ang": {"C": [1.47, 1.47], "surface Zn": [2.05, 2.07]}, "height_over_the_clean_face's_outermost_heavy_atom_ang": 1.6, "binding_energy_eV": {"r²SCAN": 403.07, "HSE06": 403.09, "PBEsol": 403.3}, "shifts": [{"from": "free SiMe3(NMe2)'s N bonded to 2 C and Si", "eV": {"r²SCAN": -0.66, "HSE06": -0.68, "PBEsol": -0.59}, "initial-state_part_in_r²SCAN_eV": 1.23, "final-state_part_in_r²SCAN_eV": -1.89}], "in_r²SCAN": {"bader_charge_without_and_with_the_hole_e": [-1.2, -1.18], "species'_gain_of_bader_electrons_with_the_hole": 0.38, "correction_for_the_hole's_images_already_included_eV": 2.67}}, {"line": "C 1s", "atom": "C3", "which_is": "C in C3H9Si, bonded to 3 H and Si", "atoms_like_it_with_itself": 3, "bond_lengths_ang": {"H": [1.09, 1.09, 1.1], "Si": [1.88]}, "height_over_the_clean_face's_outermost_heavy_atom_ang": 2.3, "binding_energy_eV": {"r²SCAN": 289.47, "HSE06": 289.53, "PBEsol": 289.43}, "shifts": [{"from": "free SiMe3(NMe2)'s C bonded to 3 H and Si", "eV": {"r²SCAN": -0.21, "HSE06": -0.17, "PBEsol": -0.31}, "initial-state_part_in_r²SCAN_eV": 1.06, "final-state_part_in_r²SCAN_eV": -1.27}], "in_r²SCAN": {"bader_charge_without_and_with_the_hole_e": [-0.74, -1.44], "species'_gain_of_bader_electrons_with_the_hole": 0.14, "range_of_the_like_atoms'_initial-state_shifts_from_this_one_eV": [-0.02, 0.13], "correction_for_the_hole's_images_already_included_eV": 2.76}}, {"line": "C 1s", "atom": "C4", "which_is": "C in C2H6N, bonded to 3 H and N", "atoms_like_it_with_itself": 2, "bond_lengths_ang": {"H": [1.09, 1.1, 1.1], "N": [1.47]}, "height_over_the_clean_face's_outermost_heavy_atom_ang": 2.3, "binding_energy_eV": {"r²SCAN": 290.04, "HSE06": 290.05, "PBEsol": 290.03}, "shifts": [{"from": "free SiMe3(NMe2)'s C bonded to 3 H and N", "eV": {"r²SCAN": -1.13, "HSE06": -1.13, "PBEsol": -1.11}, "initial-state_part_in_r²SCAN_eV": 0.19, "final-state_part_in_r²SCAN_eV": -1.32}], "in_r²SCAN": {"bader_charge_without_and_with_the_hole_e": [0.43, -0.79], "species'_gain_of_bader_electrons_with_the_hole": 0.22, "range_of_the_like_atoms'_initial-state_shifts_from_this_one_eV": [0.0, 0.19], "correction_for_the_hole's_images_already_included_eV": 2.76}}, {"line": "Zn 2p3/2", "atom": "Zn5", "which_is": "surface Zn bonded to 3 O, and to N of the species", "atoms_like_it_with_itself": 1, "bond_lengths_ang": {"O": [1.94, 2.0, 2.01], "species N": [2.05]}, "height_over_the_clean_face's_outermost_heavy_atom_ang": 0.1, "binding_energy_eV": {"r²SCAN": 1026.02, "HSE06": 1026.06, "PBEsol": 1025.97}, "shifts": [{"from": "the substrate's own line", "eV": {"r²SCAN": -0.09, "HSE06": -0.1, "PBEsol": -0.06}, "initial-state_part_in_r²SCAN_eV": -0.06, "final-state_part_in_r²SCAN_eV": -0.03}], "in_r²SCAN": {"bader_charge_without_and_with_the_hole_e": [1.24, 1.79], "correction_for_the_hole's_images_already_included_eV": 2.48}}, {"line": "Zn 2p3/2", "atom": "Zn6", "which_is": "surface Zn bonded to 3 O, and to N of the species", "atoms_like_it_with_itself": 1, "bond_lengths_ang": {"O": [1.97, 2.03, 2.17], "species N": [2.07]}, "height_over_the_clean_face's_outermost_heavy_atom_ang": 0.2, "binding_energy_eV": {"r²SCAN": 1026.9, "HSE06": 1026.99, "PBEsol": 1026.75}, "shifts": [{"from": "the substrate's own line", "eV": {"r²SCAN": 0.8, "HSE06": 0.83, "PBEsol": 0.72}, "initial-state_part_in_r²SCAN_eV": 0.77, "final-state_part_in_r²SCAN_eV": 0.03}], "in_r²SCAN": {"bader_charge_without_and_with_the_hole_e": [1.24, 1.76], "correction_for_the_hole's_images_already_included_eV": 2.51}}, {"line": "O 1s", "atom": "O7", "which_is": "surface O bonded to 3 Zn, and to Si of the species", "atoms_like_it_with_itself": 1, "bond_lengths_ang": {"Zn": [2.05, 2.1, 2.17], "species Si": [1.69]}, "height_over_the_clean_face's_outermost_heavy_atom_ang": 0.2, "binding_energy_eV": {"r²SCAN": 536.55, "HSE06": 536.51, "PBEsol": 536.58}, "shifts": [{"from": "the substrate's own line", "eV": {"r²SCAN": 1.08, "HSE06": 1.14, "PBEsol": 0.96}, "initial-state_part_in_r²SCAN_eV": 0.65, "final-state_part_in_r²SCAN_eV": 0.43}], "in_r²SCAN": {"bader_charge_without_and_with_the_hole_e": [-1.48, -0.91], "correction_for_the_hole's_images_already_included_eV": 2.55}}], "agreement_of_the_functionals": {"shifts_whose_sign_they_agree_on": 6, "shifts_whose_sign_they_disagree_on": 0, "other_shifts_within_0.1_eV_of_zero_in_one_or_more": 1, "their_mean_span": "0.10 eV, or 16% of the shifts' mean size"}, "clean_face's_top_atoms'_binding_energies_in_r²SCAN_eV": ["O bonded to 3 Zn, 0.0 Å deep: 534.74", "Zn bonded to 3 O, 0.3 Å deep: 1026.92", "Zn bonded to 4 O, 0.8 Å deep: 1025.75", "O bonded to 4 Zn, 1.0 Å deep: 535.83"], "structure": {"about": "In Å, with z along the outward normal. The atoms with lines are numbered, and the rest of the species and the slab's nearest atoms follow.", "cell_ang": [[12.903, 0.0, 0.0], [0.0, 10.392, 0.0], [0.0, 0.0, 24.0]], "atoms": ["Si1 0.00 0.00 0.00", "N2 2.09 -3.16 -0.15", "C3 1.55 0.91 0.54", "C4 1.91 -4.48 0.49", "Zn5 3.40 -2.85 -1.70", "Zn6 0.59 -2.79 -1.53", "O7 0.25 -0.64 -1.54", "C -0.66 -1.38 1.07", "H -0.15 -2.34 0.96", "H -0.65 -1.11 2.13", "H -1.71 -1.52 0.78", "H 1.42 1.98 0.39", "H 2.44 0.59 -0.01", "H 1.75 0.76 1.61", "C -1.37 1.29 0.15", "H -1.13 2.30 -0.22", "H -1.53 1.40 1.22", "H -2.30 0.93 -0.28", "C 2.54 -2.24 0.90", "H 2.81 -1.28 0.48", "H 3.44 -2.65 1.39", "H 1.79 -2.10 1.70", "H 1.51 -5.21 -0.20", "H 1.21 -4.39 1.34", "H 2.87 -4.85 0.89", "O 3.50 -0.91 -1.79", "O 1.88 -3.40 -2.89", "O 5.08 -3.42 -2.63", "O -1.10 -3.30 -2.52", "Zn -1.37 -0.20 -2.71", "Zn 1.98 -0.26 -2.67", "O 0.35 -6.01 -1.84", "O -2.89 -0.82 -1.77", "Zn 0.32 -7.80 -2.23", "Zn 1.95 -5.34 -2.70", "Zn -2.87 -7.77 -2.14", "O -1.29 -8.63 -2.83", "O 3.52 -6.02 -1.83", "O 1.92 -8.68 -2.77", "Zn 3.53 -7.83 -2.15", "O -2.87 -5.95 -1.80", "Zn 5.15 -5.38 -2.58", "Zn 5.10 -0.28 -2.56", "Zn -1.25 -5.29 -2.58", "Zn -2.85 -2.66 -2.08", "Zn 5.12 -2.81 -4.54", "Zn 1.94 -2.76 -4.68", "O -1.27 -0.85 -4.54", "Zn 6.74 -2.63 -2.10"]}, "run_times": ["the ground state of a slab in VASP, in PBEsol and then r²SCAN and then HSE06, with its answer to a field (150 atoms): 3,437 s on 16 vCPUs (AMD EPYC).", "a core hole of a slab in VASP, in PBEsol and then r²SCAN and then HSE06, 7 runs (150 atoms): 2,269 to 2,874 s each on 16 vCPUs (AMD EPYC)."]}